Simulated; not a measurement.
{"formula": "Ba2VO4", "space_group": "Pnma", "property": "infrared spectrum", "method": {"name": "r²SCAN+U (U = 1 eV on V), from the harmonic vibrations at Γ and the Born charges, with those charges from Berry phases, and with the electronic permittivity in HSE06", "program": "dft", "known_error": "In our tests of r²SCAN on 200 measured infrared and Raman lines of 41 crystals, half of the frequencies were within 1.6% and nine in ten within 7%, soft ones worst, but no intensity was compared with a measurement; none of those tests was on a magnet."}, "notes": ["In our tests HSE06's electronic permittivity was 5% below the measured one in MnO, and 7 to 25% below PBEsol+U's in four oxides.", "By symmetry, the optical modes are 13Ag + 8B1g + 13B2g + 8B3g, seen in Raman spectra alone; 12B1u + 7B2u + 12B3u, seen in infrared spectra alone; and 8Au, seen in neither.", "Only a few kinds of bond are examined in naming a mode's motion, so it may also stretch others.", "The lines are at their harmonic, transverse frequencies, and a negative one is imaginary. Stability away from Γ wasn't calculated. Intensities are areas, averaged over directions and for a mole of the formula as it's written. A relative one has the largest as 100, and is null where symmetry forbids the line. Brackets give the direction of the field that is absorbed. Only the main shares of the kinetic energy are given.", "The remaining notes are on the crystal's structure and ground state.", "r²SCAN+U can choose the wrong magnetic order, or give one to a crystal that really has none.", "A U can give moments to a compound with one d electron that really has none, as it does the metal SrVO₃, and VO₂, whose ions really pair."], "caution": "Some of these results are doubtful; see the notes after them.", "structure": {"cell": {"a": 7.691, "b": 5.982, "c": 10.444}, "sites": [["Ba", "4c", 0.0007, 0.25, 0.1958], ["Ba", "4c", 0.152, 0.25, 0.5735], ["V", "4c", 0.2175, 0.25, 0.9209], ["O", "4c", 0.3225, 0.25, 0.0767], ["O", "4c", 0.4867, 0.25, 0.589], ["O", "8d", 0.2033, 0.0031, 0.3539]], "relaxed_in": "r²SCAN+U (U = 1 eV on V)", "starting_structure": "a guess, made by putting other elements into another crystal's structure, and relaxing or resizing it with learned potentials"}, "values": {"infrared_active_lines": 31, "strongest_line_cm-1": null, "as_calculated_for_the_unstable_structure": {"strongest_line_cm-1": 653, "its_intensity_km_per_mol": 1451, "total_intensity_km_per_mol": 5885, "highest_polar_longitudinal_frequency_cm-1": 806, "lines": [{"frequency_cm-1": -34, "symmetry": "Au", "relative_intensity": null, "raman_active": false, "kinetic_energy": "O 51%, Ba 45%"}, {"frequency_cm-1": -23, "symmetry": "B3g", "relative_intensity": null, "raman_active": true, "kinetic_energy": "O 77%, Ba 22%", "motion": "turns VO₄ groups"}, {"frequency_cm-1": 20, "symmetry": "B2u (∥ b)", "relative_intensity": 7, "raman_active": false, "kinetic_energy": "O 63%, Ba 36%"}, {"frequency_cm-1": 45, "symmetry": "B1g", "relative_intensity": null, "raman_active": true, "kinetic_energy": "Ba 75%, O 25%"}, {"frequency_cm-1": 53, "symmetry": "B3g", "relative_intensity": null, "raman_active": true, "kinetic_energy": "Ba 75%, O 25%"}, {"frequency_cm-1": 55, "symmetry": "Au", "relative_intensity": null, "raman_active": false, "kinetic_energy": "Ba 85%"}, {"frequency_cm-1": 55, "symmetry": "Ag", "relative_intensity": null, "raman_active": true, "kinetic_energy": "Ba 68%, O 27%"}, {"frequency_cm-1": 55, "symmetry": "B1u (∥ c)", "relative_intensity": 0, "raman_active": false, "kinetic_energy": "Ba 74%"}, {"frequency_cm-1": 58, "symmetry": "B1g", "relative_intensity": null, "raman_active": true, "kinetic_energy": "Ba 80%"}, {"frequency_cm-1": 64, "symmetry": "B3u (∥ a)", "relative_intensity": 0, "raman_active": false, "kinetic_energy": "Ba 95%"}, {"frequency_cm-1": 64, "symmetry": "B2g", "relative_intensity": null, "raman_active": true, "kinetic_energy": "Ba 92%"}, {"frequency_cm-1": 73, "symmetry": "B2u (∥ b)", "relative_intensity": 28, "raman_active": false, "kinetic_energy": "O 50%, Ba 42%"}, {"frequency_cm-1": 86, "symmetry": "B3g", "relative_intensity": null, "raman_active": true, "kinetic_energy": "Ba 77%, O 17%"}, {"frequency_cm-1": 87, "symmetry": "B2g", "relative_intensity": null, "raman_active": true, "kinetic_energy": "Ba 90%"}, {"frequency_cm-1": 87, "symmetry": "Ag", "relative_intensity": null, "raman_active": true, "kinetic_energy": "Ba 96%"}, {"frequency_cm-1": 92, "symmetry": "Ag", "relative_intensity": null, "raman_active": true, "kinetic_energy": "Ba 96%"}, {"frequency_cm-1": 94, "symmetry": "Au", "relative_intensity": null, "raman_active": false, "kinetic_energy": "Ba 49%, O 40%"}, {"frequency_cm-1": 95, "symmetry": "Ag", "relative_intensity": null, "raman_active": true, "kinetic_energy": "Ba 84%"}, {"frequency_cm-1": 101, "symmetry": "B1u (∥ c)", "relative_intensity": 5, "raman_active": false, "kinetic_energy": "Ba 68%, O 24%"}, {"frequency_cm-1": 103, "symmetry": "B3u (∥ a)", "relative_intensity": 1, "raman_active": false, "kinetic_energy": "Ba 89%"}, {"frequency_cm-1": 109, "symmetry": "B2g", "relative_intensity": null, "raman_active": true, "kinetic_energy": "Ba 84%"}, {"frequency_cm-1": 110, "symmetry": "B1g", "relative_intensity": null, "raman_active": true, "kinetic_energy": "O 72%, Ba 20%"}, {"frequency_cm-1": 110, "symmetry": "B3u (∥ a)", "relative_intensity": 0, "raman_active": false, "kinetic_energy": "Ba 98%"}, {"frequency_cm-1": 118, "symmetry": "B1u (∥ c)", "relative_intensity": 8, "raman_active": false, "kinetic_energy": "O 58%, Ba 41%"}, {"frequency_cm-1": 118, "symmetry": "B2u (∥ b)", "relative_intensity": 2, "raman_active": false, "kinetic_energy": "O 65%, Ba 35%", "motion": "turns VO₄ groups"}, {"frequency_cm-1": 124, "symmetry": "B1g", "relative_intensity": null, "raman_active": true, "kinetic_energy": "O 69%, V 20%", "motion": "shifts VO₄ groups"}, {"frequency_cm-1": 131, "symmetry": "B2g", "relative_intensity": null, "raman_active": true, "kinetic_energy": "Ba 52%, O 38%"}, {"frequency_cm-1": 133, "symmetry": "Ag", "relative_intensity": null, "raman_active": true, "kinetic_energy": "O 67%, Ba 29%", "motion": "turns VO₄ groups"}, {"frequency_cm-1": 137, "symmetry": "B3g", "relative_intensity": null, "raman_active": true, "kinetic_energy": "O 64%, V 29%", "motion": "shifts VO₄ groups"}, {"frequency_cm-1": 140, "symmetry": "Au", "relative_intensity": null, "raman_active": false, "kinetic_energy": "O 77%", "motion": "turns VO₄ groups"}, {"frequency_cm-1": 146, "symmetry": "B1u (∥ c)", "relative_intensity": 4, "raman_active": false, "kinetic_energy": "Ba 66%, O 27%"}, {"frequency_cm-1": 147, "symmetry": "B3g", "relative_intensity": null, "raman_active": true, "kinetic_energy": "O 83%, Ba 17%", "motion": "turns VO₄ groups"}, {"frequency_cm-1": 152, "symmetry": "B1u (∥ c)", "relative_intensity": 10, "raman_active": false, "kinetic_energy": "Ba 58%, O 30%"}, {"frequency_cm-1": 153, "symmetry": "Ag", "relative_intensity": null, "raman_active": true, "kinetic_energy": "O 56%, V 39%", "motion": "shifts VO₄ groups"}, {"frequency_cm-1": 154, "symmetry": "B3u (∥ a)", "relative_intensity": 8, "raman_active": false, "kinetic_energy": "O 82%", "motion": "turns VO₄ groups"}, {"frequency_cm-1": 157, "symmetry": "B2g", "relative_intensity": null, "raman_active": true, "kinetic_energy": "O 57%, Ba 39%"}, {"frequency_cm-1": 161, "symmetry": "B2u (∥ b)", "relative_intensity": 6, "raman_active": false, "kinetic_energy": "O 87%", "motion": "turns VO₄ groups"}, {"frequency_cm-1": 165, "symmetry": "Au", "relative_intensity": null, "raman_active": false, "kinetic_energy": "O 92%", "motion": "turns VO₄ groups"}, {"frequency_cm-1": 168, "symmetry": "B3u (∥ a)", "relative_intensity": 28, "raman_active": false, "kinetic_energy": "O 52%, Ba 25%, V 23%", "motion": "shifts VO₄ groups"}, {"frequency_cm-1": 170, "symmetry": "B2g", "relative_intensity": null, "raman_active": true, "kinetic_energy": "O 39%, V 33%, Ba 28%", "motion": "shifts VO₄ groups"}, {"frequency_cm-1": 178, "symmetry": "B1g", "relative_intensity": null, "raman_active": true, "kinetic_energy": "O 91%", "motion": "turns VO₄ groups"}, {"frequency_cm-1": 182, "symmetry": "B1u (∥ c)", "relative_intensity": 4, "raman_active": false, "kinetic_energy": "O 54%, V 26%, Ba 19%", "motion": "shifts VO₄ groups"}, {"frequency_cm-1": 182, "symmetry": "Ag", "relative_intensity": null, "raman_active": true, "kinetic_energy": "O 53%, V 32%, Ba 15%", "motion": "shifts VO₄ groups"}, {"frequency_cm-1": 190, "symmetry": "B3u (∥ a)", "relative_intensity": 0, "raman_active": false, "kinetic_energy": "V 61%, O 35%", "motion": "shifts VO₄ groups"}, {"frequency_cm-1": 199, "symmetry": "B2g", "relative_intensity": null, "raman_active": true, "kinetic_energy": "V 48%, O 45%", "motion": "shifts VO₄ groups"}, {"frequency_cm-1": 239, "symmetry": "Au", "relative_intensity": null, "raman_active": false, "kinetic_energy": "O 83%, V 15%", "motion": "bends VO₄ groups"}, {"frequency_cm-1": 248, "symmetry": "Ag", "relative_intensity": null, "raman_active": true, "kinetic_energy": "O 89%", "motion": "bends VO₄ groups"}, {"frequency_cm-1": 250, "symmetry": "B2u (∥ b)", "relative_intensity": 2, "raman_active": false, "kinetic_energy": "O 72%, V 24%", "motion": "bends VO₄ groups"}, {"frequency_cm-1": 263, "symmetry": "B2g", "relative_intensity": null, "raman_active": true, "kinetic_energy": "O 91%", "motion": "bends VO₄ groups"}, {"frequency_cm-1": 268, "symmetry": "B1g", "relative_intensity": null, "raman_active": true, "kinetic_energy": "O 90%", "motion": "bends VO₄ groups"}, {"frequency_cm-1": 270, "symmetry": "B3u (∥ a)", "relative_intensity": 0, "raman_active": false, "kinetic_energy": "O 99%", "motion": "bends VO₄ groups"}, {"frequency_cm-1": 274, "symmetry": "B3g", "relative_intensity": null, "raman_active": true, "kinetic_energy": "O 83%, V 16%", "motion": "bends VO₄ groups"}, {"frequency_cm-1": 287, "symmetry": "B1u (∥ c)", "relative_intensity": 10, "raman_active": false, "kinetic_energy": "O 61%, V 38%", "motion": "bends VO₄ groups"}, {"frequency_cm-1": 304, "symmetry": "Au", "relative_intensity": null, "raman_active": false, "kinetic_energy": "O 71%, V 28%", "motion": "bends VO₄ groups"}, {"frequency_cm-1": 305, "symmetry": "B1u (∥ c)", "relative_intensity": 1, "raman_active": false, "kinetic_energy": "O 91%", "motion": "bends VO₄ groups"}, {"frequency_cm-1": 306, "symmetry": "Ag", "relative_intensity": null, "raman_active": true, "kinetic_energy": "O 75%, V 23%", "motion": "bends VO₄ groups"}, {"frequency_cm-1": 312, "symmetry": "B2u (∥ b)", "relative_intensity": 5, "raman_active": false, "kinetic_energy": "O 75%, V 23%", "motion": "bends VO₄ groups"}, {"frequency_cm-1": 318, "symmetry": "B2g", "relative_intensity": null, "raman_active": true, "kinetic_energy": "O 84%", "motion": "bends VO₄ groups"}, {"frequency_cm-1": 322, "symmetry": "B1g", "relative_intensity": null, "raman_active": true, "kinetic_energy": "O 70%, V 25%", "motion": "bends VO₄ groups"}, {"frequency_cm-1": 330, "symmetry": "B3g", "relative_intensity": null, "raman_active": true, "kinetic_energy": "O 79%, V 19%", "motion": "bends VO₄ groups"}, {"frequency_cm-1": 330, "symmetry": "B3u (∥ a)", "relative_intensity": 14, "raman_active": false, "kinetic_energy": "O 75%, V 22%", "motion": "bends VO₄ groups"}, {"frequency_cm-1": 332, "symmetry": "B3u (∥ a)", "relative_intensity": 2, "raman_active": false, "kinetic_energy": "O 76%, V 23%", "motion": "bends VO₄ groups"}, {"frequency_cm-1": 357, "symmetry": "B1u (∥ c)", "relative_intensity": 0, "raman_active": false, "kinetic_energy": "O 77%, V 22%", "motion": "bends VO₄ groups"}, {"frequency_cm-1": 373, "symmetry": "Ag", "relative_intensity": null, "raman_active": true, "kinetic_energy": "O 78%, V 20%", "motion": "bends VO₄ groups"}, {"frequency_cm-1": 384, "symmetry": "B2g", "relative_intensity": null, "raman_active": true, "kinetic_energy": "O 83%", "motion": "bends VO₄ groups"}, {"frequency_cm-1": 603, "symmetry": "Ag", "relative_intensity": null, "raman_active": true, "kinetic_energy": "O 76%, V 23%", "motion": "stretches V–O antisymmetrically"}, {"frequency_cm-1": 632, "symmetry": "B2g", "relative_intensity": null, "raman_active": true, "kinetic_energy": "O 76%, V 24%", "motion": "stretches V–O antisymmetrically"}, {"frequency_cm-1": 635, "symmetry": "B1u (∥ c)", "relative_intensity": 59, "raman_active": false, "kinetic_energy": "O 78%, V 21%", "motion": "stretches V–O antisymmetrically"}, {"frequency_cm-1": 649, "symmetry": "Au", "relative_intensity": null, "raman_active": false, "kinetic_energy": "O 72%, V 28%", "motion": "stretches V–O antisymmetrically"}, {"frequency_cm-1": 649, "symmetry": "B1g", "relative_intensity": null, "raman_active": true, "kinetic_energy": "O 70%, V 30%", "motion": "stretches V–O antisymmetrically"}, {"frequency_cm-1": 653, "symmetry": "B2u (∥ b)", "relative_intensity": 100, "raman_active": false, "kinetic_energy": "O 71%, V 29%", "motion": "stretches V–O antisymmetrically"}, {"frequency_cm-1": 664, "symmetry": "B3g", "relative_intensity": null, "raman_active": true, "kinetic_energy": "O 71%, V 29%", "motion": "stretches V–O antisymmetrically"}, {"frequency_cm-1": 679, "symmetry": "B3u (∥ a)", "relative_intensity": 77, "raman_active": false, "kinetic_energy": "O 77%, V 23%", "motion": "stretches V–O antisymmetrically"}, {"frequency_cm-1": 693, "symmetry": "Ag", "relative_intensity": null, "raman_active": true, "kinetic_energy": "O 68%, V 31%", "motion": "stretches V–O antisymmetrically"}, {"frequency_cm-1": 706, "symmetry": "B3u (∥ a)", "relative_intensity": 18, "raman_active": false, "kinetic_energy": "O 78%, V 22%", "motion": "stretches V–O antisymmetrically"}, {"frequency_cm-1": 706, "symmetry": "B1u (∥ c)", "relative_intensity": 0, "raman_active": false, "kinetic_energy": "O 71%, V 29%", "motion": "stretches V–O antisymmetrically"}, {"frequency_cm-1": 707, "symmetry": "B2g", "relative_intensity": null, "raman_active": true, "kinetic_energy": "O 71%, V 29%", "motion": "stretches V–O antisymmetrically"}, {"frequency_cm-1": 769, "symmetry": "B1u (∥ c)", "relative_intensity": 3, "raman_active": false, "kinetic_energy": "O 99%", "motion": "stretches V–O symmetrically"}, {"frequency_cm-1": 772, "symmetry": "Ag", "relative_intensity": null, "raman_active": true, "kinetic_energy": "O 99%", "motion": "stretches V–O symmetrically"}, {"frequency_cm-1": 774, "symmetry": "B2g", "relative_intensity": null, "raman_active": true, "kinetic_energy": "O 97%", "motion": "stretches V–O symmetrically"}, {"frequency_cm-1": 777, "symmetry": "B3u (∥ a)", "relative_intensity": 0, "raman_active": false, "kinetic_energy": "O 94%", "motion": "stretches V–O"}]}}, "ground_state": {"method": "r²SCAN+U", "program": "dft", "energy_above_hull_meV_per_atom": 6, "magnetic_order": "ferromagnetic", "kind_of_order_is_decided_in_this_method": false}, "notes_on_the_results": {"notes": ["No line or strength counts as a value, since the structure is unstable.", "The Born charges, as means over directions and each element's atoms, are 2.83 for Ba, 3.73 for V and −2.35 for O. A line's dipole needn't follow from the mean Born charges, since their principal values run from 2.90 to 4.38 for V and from −3.96 to −1.46 for O.", "An imaginary frequency means that in r²SCAN+U the crystal would distort along that vibration. Moving the atoms along the vibration at 34i cm⁻¹ would lower the space group to P2_12_12_1.", "The polar mode at 20 cm⁻¹ is so soft that a small error in the forces would move it far.", "The remaining notes are on the crystal's structure and ground state.", "The crystal lies 6 meV per atom above another structure of this formula, one from the Materials Project in space group P2_1/c.", "The lowest calculated mixture of competing phases rests on the fitted energy of V, with which that metal's compounds are usually off by 0.1 eV for each of its atoms, and seldom by over 0.3. Alloys and other metal-rich compounds of V are left out in r²SCAN+U, and one of them might lower the mixture.", "The magnetic order is undecided, since the lowest states are too close to rank with confidence.", "The gap depends on the order: in r²SCAN+U and on the same k-points, another state, with opposed spins and no net moment, has a gap that is 0.12 eV wider."]}, "run_times": {"this_property": ["r²SCAN+U finite-difference Γ-point phonons with their ground state, 2 runs (28 atoms, spin-polarised): 13 min (48 k-points) and 49 min (200 k-points) on 16 vCPUs (AMD EPYC).", "r²SCAN+U single point with Berry-phase polarisation, 27 runs (28 atoms, 140 k-points, spin-polarised): 35 s to 2.6 min each on 16 vCPUs (AMD EPYC), summing to 47 min.", "HSE06 single point (28 atoms, 24 k-points, spin-polarised): 12 min on 16 vCPUs (AMD EPYC).", "HSE06 DFPT permittivity and Born charges with their ground state (28 atoms, 24 k-points, further k-points of its own for the field's response, spin-polarised): 12 min on 32 vCPUs (AMD EPYC).", "Together these used 39 vCPU-hours."]}}